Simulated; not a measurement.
{"formula": "Ni21Ga2B6", "space_group": "Fm-3m", "property": "Bader charges", "method": {"name": "r²SCAN, with Bader's analysis of the density", "program": "our DFT code", "known_error": "In our tests on over 100 crystals, our DFT code's and VASP's mean charges of an element differed by 0.01 e in the median, and by about 0.3 e at most, in perchlorates, where our DFT code's match a calculation with all the electrons."}, "notes": ["Sites are numbered by element in the order of the structure's list, and are given only where an element's atoms differ by 0.05 e or more.", "A Bader charge is not an oxidation state: in a salt it's usually smaller, and in an alloy it also counts how the atoms share the space.", "Our own script averages the atoms' charges, and gives any maximum of the density on a bond between two like atoms of a non-metal or metalloid to those atoms.", "Electrons between the atoms, as in an electride, count as an atom's unless the density has a maximum there.", "The remaining notes are on the crystal's structure and ground state.", "r²SCAN can give a metal moments that are too large, or that the real one lacks, and can choose the wrong order."], "values": {"mean_charges_e": {"Ni": 0.03, "Ga": 0.55, "B": -0.29}, "charges_of_unlike_sites_e": {"Ni1": 0.18, "Ni2": 0.0, "Ni3": 0.04}, "mean_basin_volumes_Å3": {"Ni": 10.1, "Ga": 11.8, "B": 7.0}}, "structure": {"cell": {"a": 10.372}, "sites": [["Ni", "4a", 0, 0, 0], ["Ni", "32f", 0.3823, 0.3823, 0.3823], ["Ni", "48h", 0, 0.1686, 0.1686], ["Ga", "8c", 0.25, 0.25, 0.25], ["B", "24e", 0.2739, 0, 0]], "relaxed_in": "r²SCAN", "starting_structure": "a calculated one from the Materials Project"}, "ground_state": {"method": "r²SCAN", "program": "our DFT code", "energy_above_hull_meV_per_atom": 0, "magnetic_order": "ferromagnetic"}, "run_times": {"this_property": ["Our DFT code, r²SCAN single point with Bader charges (29 atoms, 8×8×8 k-mesh, spin-polarised): 74 s on 16 vCPUs (AMD EPYC)."]}}